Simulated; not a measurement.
{"formula": "Ba2CaMg2", "space_group": "P2_1/m", "property": "Bader charges", "method": {"name": "r²SCAN, with Bader's analysis of the density", "program": "our DFT code", "known_error": "In our tests on over 100 crystals, our DFT code's and VASP's mean charges of an element differed by 0.01 e in the median, and by about 0.3 e at most, in perchlorates, where our DFT code's match a calculation with all the electrons."}, "notes": ["Sites are numbered by element in the order of the structure's list, and are given only where an element's atoms differ by 0.05 e or more.", "A Bader charge is not an oxidation state: in a salt it's usually smaller, and in an alloy it also counts how the atoms share the space.", "Our own script averages the atoms' charges, and gives any maximum of the density on a bond between two like atoms of a non-metal or metalloid to those atoms.", "Electrons between the atoms, as in an electride, count as an atom's unless the density has a maximum there."], "caution": "The crystal's structure or ground state is in some doubt; see the notes after the results.", "values": {"mean_charges_e": {"Ba": 0.74, "Ca": 0.98, "Mg": -1.23}, "charges_of_unlike_sites_e": {"Ba1": 0.82, "Ba2": 0.65, "Mg1": -1.17, "Mg2": -1.29}, "mean_basin_volumes_Å3": {"Ba": 43.4, "Ca": 25.6, "Mg": 51.1}}, "structure": {"cell": {"a": 7.833, "b": 5.914, "c": 9.777, "beta": 108.65}, "sites": [["Ba", "2e", 0.113, 0.25, 0.3984], ["Ba", "2e", 0.14, 0.25, 0.9245], ["Ca", "2e", 0.562, 0.25, 0.7669], ["Mg", "2e", 0.5975, 0.25, 0.4328], ["Mg", "2e", 0.6156, 0.25, 0.1247]], "relaxed_in": "r²SCAN", "starting_structure": "a calculated one from the Alexandria database"}, "ground_state": {"method": "r²SCAN", "program": "our DFT code", "energy_above_hull_meV_per_atom": 64, "magnetic_order": "ferromagnetic"}, "notes_on_the_results": {"notes": ["The remaining notes are on the crystal's structure and ground state.", "DFT often gives a metal weak moments that the real one lacks, so this one's may not be real."]}, "run_times": {"this_property": ["Our DFT code, r²SCAN single point with Bader charges, 2 runs (10 atoms, 210 k-points, spin-polarised): 4.0 to 9.6 min each on 16 vCPUs (AMD EPYC)."]}}